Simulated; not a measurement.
{"formula": "MgTe2O5", "space_group": "Pbcn", "property": "relaxed structure and ground state", "method": {"name": "B3LYP", "program": "dft", "in_general": "The crystal is relaxed with density functional theory in a plane-wave PAW code, using B3LYP, a hybrid functional that was fitted to molecules, with a fifth of exact exchange, with spin. DFT starts from a learned potential's guess (PET-MAD or PET-OMat) where that lies near the starting structure, and from the starting structure too where the guess goes far. A few collinear magnetic orders are tried wherever a moment survives, and the relaxation keeps the starting symmetry unless such an order lowers it. All this is at 0 K, for perfectly ordered crystals, without zero-point energy, spin–orbit coupling, a Hubbard U or long-range dispersion forces. Here r²SCAN relaxes each crystal first and searches its magnetic orders. B3LYP then relaxes it again on a coarser k-mesh, and its energy is corrected to the usual mesh by the change that r²SCAN shows between the two. In HSE06, where we tested it, that leaves an error of about 2 meV per atom in an insulator, and up to 20 in a metal. Where both functionals give a crystal no moments and a gap of over 0.15 eV, and r²SCAN shows that the coarser mesh displaces its structure, that is corrected in the same way."}, "structure": {"cell": {"a": 7.42, "b": 10.831, "c": 6.051}, "sites": [["Mg", "4c", 0, 0.0587, 0.25], ["Te", "8d", 0.1381, 0.3469, 0.0134], ["O", "4c", 0, 0.4355, 0.25], ["O", "8d", 0.1478, 0.0651, 0.5512], ["O", "8d", 0.1882, 0.207, 0.1839]], "relaxed_in": "B3LYP", "starting_structure": "a measured one from the Crystallography Open Database", "before_relaxation": {"space_group": "Pbcn", "cell": {"a": 7.239, "b": 10.658, "c": 5.988}, "sites": [["Mg", "4c", 0, 0.0567, 0.25], ["Te", "8d", 0.1334, 0.3454, 0.01], ["O", "4c", 0, 0.4375, 0.25], ["O", "8d", 0.1494, 0.0658, 0.5487], ["O", "8d", 0.1906, 0.2054, 0.1816]]}}, "values": {"volume_Å3_per_atom": 15.2, "density_g_per_cm3": 4.91, "formation_energy_eV_per_atom": -1.541, "band_gap_eV": 3.88, "least_direct_gap_eV": 3.88, "magnetic_order": "none"}, "measured": ["Measured at 295 K: a = 7.239 Å, b = 10.658 Å and c = 5.988 Å (Weil, Acta Crystallographica E, 2005; COD 2207243). The relaxed volume is 5.3% larger. In the measured cell, the relaxed fractional coordinates put every atom within 0.05 Å of its measured place."], "notes_on_the_results": {"notes": ["Relaxed MgTe₂O₅: space group Pbcn, 32 atoms in the primitive cell, 15.20 Å³ per atom, 4.91 g/cm³", "Neighbours: Mg has 6 O (2 at 2.11, 2 at 2.13 and 2 at 2.17 Å) [MgO₆ octahedron, angles 78 to 104°]. Te has 4 O (2 at 1.87, 1 at 2.01 and 1 at 2.44 Å) [TeO₃ trigonal pyramid]. O1 has 2 Te at 2.01 Å (123° apart). O2 has 1 Te at 1.87 Å and 2 Mg at 2.11 and 2.13 Å. O3 has 2 Te at 1.87 and 2.44 Å and 1 Mg at 2.17 Å. The shortest Mg–Mg distance is 3.28 Å.", "Formation energy: −1.541 eV per atom, from hcp Mg (space group P6_3/mmc), trigonal Te (space group P3_121) and O₂ molecules.", "Magnetism: no moments.", "r²SCAN had relaxed the crystal to 14.59 Å³ per atom.", "Band gap (B3LYP): 3.88 eV, direct, at Γ. On this structure r²SCAN's gap is 2.76 eV, and direct."]}, "run_times": {"this_calculation": ["The learned potential PET-MAD, first guess at the structure, which DFT may not use (32 atoms): 9 s on 4 vCPUs (AMD EPYC).", "r²SCAN single point, 2 runs (32 atoms): 24 s (18 k-points) and 31 s (24 k-points, spin-polarised) on 4 vCPUs (AMD EPYC).", "r²SCAN single point, 2 runs (32 atoms): 8 s (80 k-points) and 22 s (90 k-points) on 16 vCPUs.", "r²SCAN relaxation (32 atoms, 24 k-points, 7 steps): 25 s on 16 vCPUs (Intel Xeon).", "B3LYP relaxation (32 atoms, 18 k-points, 8 steps): 5.6 min on 16 vCPUs (Intel Xeon).", "r²SCAN single point with band energies (32 atoms, 24 k-points, bands at 57 k-points): 29 s on 16 vCPUs (Intel Xeon).", "r²SCAN single point with band energies (32 atoms, 24 k-points, bands at 4 k-points): 11 s on 4 vCPUs (AMD EPYC).", "B3LYP single point (32 atoms, 24 k-points): 29 s on 16 vCPUs (AMD EPYC).", "Together these used 2.1 vCPU-hours."]}}